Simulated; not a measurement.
{"formula": "Fr2UBr6", "space_group": "Fm-3m", "property": "refractive index and optical absorption", "method": {"name": "r²SCAN+U by independent particles, moved to HSE06's gap, without excitons, local fields, phonons or spin–orbit coupling", "program": "dft", "known_error": "We have no test on magnets, and in our tests on 54 other crystals with direct gaps over 1.2 eV, it missed the refractive index measured below the gap by 3% on average."}, "notes": ["In a magnet one shift for all transitions is crude, and those within an ion's own shell, which colour many such crystals, are missing. Its magnetic order, with its orbitals, has less symmetry than the given structure, and so adds to any difference between polarisations. Domains, or warmth, would average that part out. With uranium, spin–orbit coupling could lower the edge by anything from almost nothing to about 1.2 eV, and no value from this spectrum is corrected for that. If p, d or f levels of uranium form a band edge, spin–orbit coupling mixes them, which can brighten a weak or forbidden transition, though not one that parity forbids, and can shrink the spread between polarisations. r²SCAN+U misplaces the f levels of uranium, so the transitions from or to them are unreliable.", "Spin–orbit coupling, which is left out, splits a partly filled f shell, and may change the gap and this spectrum markedly.", "The onsets share the error of HSE06's gap. We have no test on such magnets, and in our tests on four magnetic dioxides of actinides HSE06 missed the measured gap by 0.3 eV on average.", "The remaining notes are on the crystal's structure and ground state.", "Nearly all the compounds of Fr from which the hull is built are copies of like elements' compounds, so a missing competing phase is likelier than usual.", "The ground state's moments on uranium are the spins alone, without the orbital moments that spin–orbit coupling brings. The real moments on uranium, and their order, may be quite different, or they may vanish.", "In our tests on UO₂, CeO₂ and CeF₃, the gap in r²SCAN+U was about 1 to 3 eV too narrow (against the measured gaps in Chen and Kaltsoyannis, J. Phys. Chem. C 126, 11426, 2022; Lukens et al., Chemical Science, 2023; and Itoh et al., Journal of Luminescence, 2009).", "With spin–orbit coupling a gap in r²SCAN+U is usually too narrow, so it needn't be nearer the real one than the gap without.", "r²SCAN+U can choose the wrong magnetic order, or give one to a crystal that really has none."], "caution": "Some of these results are doubtful; see the notes after them.", "structure": {"cell": {"a": 11.332}, "sites": [["Fr", "8c", 0.25, 0.25, 0.25], ["U", "4a", 0, 0, 0], ["Br", "24e", 0.2462, 0, 0]], "relaxed_in": "r²SCAN+U (U = 1 eV on uranium)", "starting_structure": "a guess, made by putting other elements into another crystal's structure, with its cell estimated from like compounds, by learned potentials and a fit to DFT's volumes"}, "values": {"refractive_index_at_long_wavelengths": 1.78, "electronic_permittivity": 3.16, "refractive_index_at_589_nm": 1.81, "abbe_number": 28, "onset_of_direct_absorption_at_1_per_μm_eV": 3.2, "onset_above_band_gap_eV": 0.16, "onset_of_direct_absorption_at_10_per_μm_eV": 5.22, "direct_absorption_at_589_nm_per_μm": 0, "efficiency_of_an_ideal_solar_cell_0.5_μm_thick_by_direct_absorption_percent": 0.8}, "ground_state": {"method": "r²SCAN+U", "program": "dft", "energy_above_hull_meV_per_atom": 0, "magnetic_order": "ferromagnetic", "kind_of_order_is_decided_in_this_method": false}, "notes_on_the_results": {"notes": ["Every transition is moved up by 1.34 eV, which makes the least direct gap 3.16 eV, as in HSE06. The band gap in HSE06 is 3.04 eV, and without phonons nothing is absorbed between the two.", "The transition across r²SCAN+U's least direct gap, at L, is forbidden or nearly so: its Kane energy 2|p|²/m is under 0.01 eV. No transition at that point up to 3.0 eV higher has a mean Kane energy of 1 eV.", "Some polarisation reaches 1 per μm at 3.18 eV, but from 3.33 to 4.01 eV none does, and only at 4.05 eV do they all. In between, the strongest absorption falls back to 0.00 per μm, at 3.59 eV.", "Up to 10 eV, the mean ε₂, smoothed by 0.1 eV, has peaks of 0.45 at 4.3 eV, 1.9 at 5.5 eV, 3.7 at 7.2 eV and 3.7 at 9.1 eV.", "Sunlight (AM1.5G) offers 1.6 mA/cm² above the band gap of 3.04 eV, of which a film 500 nm thick on a mirror, with no reflection at its front, absorbs 0.3 by direct transitions. With only the radiative loss of a perfect absorber with that gap, a film's efficiency would be 0.8%.", "The order of its spins splits polarisations that the given structure makes alike, so the spread of the onsets is unsure, and the birefringence may owe something to that order.", "A weaker band lies below the main absorption, and the onset at 1 per μm may be either's.", "The remaining notes are on the crystal's structure and ground state.", "The magnetic order is undecided, since the lowest states are too close to rank with confidence. The spins lie 8.0 Å or more apart and hardly couple, so they would be paramagnetic at all but the lowest temperatures.", "The gap depends on the order: in r²SCAN+U and on the same k-points, another state, with opposed spins and no net moment, has a gap that is 0.09 eV wider.", "An order of the f orbitals strains the crystal by up to 0.3%, which is averaged out in the structure that is given."]}, "run_times": {"this_property": ["HSE06 single point with band energies, 2 runs (9 atoms, 3×3×3 k-mesh, bands at 4 k-points, spin-polarised): 2.3 to 2.8 min each on 32 vCPUs.", "PBEsol+U single point, 2 runs (9 atoms, 2×2×2 k-mesh, spin-polarised): 8 to 10 s each on 4 vCPUs (Intel Xeon).", "PBEsol+U search for the lowest filling of the orbitals (9 atoms, 2×2×2 k-mesh, spin-polarised, light settings): 27 s on 4 vCPUs (Intel Xeon).", "r²SCAN+U single point with independent-particle optics, 2 runs (9 atoms, 128 k-points, spin-polarised): 72 s (1 k-point for the optics, 33 empty bands) and 20 min (73 empty bands, k·p interpolation between the k-points) on 4 vCPUs (Intel Xeon).", "Together these used 4.2 vCPU-hours."]}}